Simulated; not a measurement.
{"formula": "Mg8Pd2Sn3", "space_group": "Cmmm", "property": "Mössbauer parameters", "of": {"nucleus": "119Sn"}, "method": {"name": "r²SCAN", "program": "dft", "known_error": "In our tests its isomer shifts missed 27 measured ones by 0.12 mm/s on average, and its splittings were typically a quarter off, and too large for tin(II)."}, "notes": ["The parameters are for atoms at rest. Velocities are for the γ ray of 23.87 keV. The splitting has the sign of eQVzz, for the excited level's tabulated quadrupole moment Q of −132 mb (Stone, IAEA, INDC(NDS)-0833, 2021). A site's number counts its element's sites in the structure's order.", "The isomer shift is against CaSnO₃ or SnO₂, from the density at the nucleus by a straight line that is fitted to the measured shifts of 27 sites. How well it ranks similar crystals hasn't been tested.", "Spin–orbit coupling is left out, which can move the gradients at and beside Sn. In our tests it moved some heavy elements' by next to nothing, and Bi's in Bi₂Se₃ by over half.", "Where the asymmetry is near 1, the signs and Vzz's axis say little."], "values": {"sites": {"Sn1": {"isomer_shift_mm_per_s": 2.32, "quadrupole_splitting_mm_per_s": 1.43, "Vzz_1e21_V_per_m2": -15.6, "asymmetry": 0.82, "Vzz_axis": "along b (towards a neighbouring Pd)"}, "Sn2": {"isomer_shift_mm_per_s": 2.15, "quadrupole_splitting_mm_per_s": 1.47, "Vzz_1e21_V_per_m2": -15.8, "asymmetry": 0.89, "Vzz_axis": "along b"}}, "mean_isomer_shift_mm_per_s": 2.2}, "structure": {"cell": {"a": 8.888, "b": 13.656, "c": 4.775}, "sites": [["Mg", "4i", 0, 0.171, 0], ["Mg", "4i", 0, 0.3763, 0], ["Mg", "8q", 0.2163, 0.1405, 0.5], ["Pd", "4j", 0, 0.2818, 0.5], ["Sn", "2c", 0.5, 0, 0.5], ["Sn", "4g", 0.2034, 0, 0]], "relaxed_in": "r²SCAN", "starting_structure": "a calculated one from the Alexandria database"}, "ground_state": {"method": "r²SCAN", "program": "dft", "energy_above_hull_meV_per_atom": 120, "magnetic_order": "none"}, "notes_on_the_results": {"notes": ["By Löwdin's projections, Sn1's valence shell holds 1.76 s and 3.46 p electrons, of which the p orbital along the axis of Vzz holds 1.35 electrons, and the two across it 1.06 each on average; Sn2's valence shell holds 1.78 s and 3.91 p electrons, of which the p orbital along the axis of Vzz holds 1.52 electrons, and the two across it 1.20 each on average. These counts move charge from anions to cations, so they compare only between sites with like neighbours, and to about 0.03 electron. In our tests such counts followed large changes of a gradient, but not always those of about 10%. In a few test crystals an s electron was worth about +3.6 mm/s of shift, and a p electron −0.4."]}, "run_times": {"this_property": ["r²SCAN single point with electric field gradients, 2 runs (13 atoms): 14 s (324 k-points) and 21 s (672 k-points) on 16 vCPUs (Intel Xeon).", "r²SCAN single point (13 atoms, 324 k-points): 20 s on 16 vCPUs (Intel Xeon).", "Together these used 15 vCPU-minutes."]}}